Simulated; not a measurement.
{"formula": "Y2Zn2InAl", "space_group": "Cm", "property": "electric field gradients and quadrupole couplings", "method": {"name": "r²SCAN", "program": "dft", "known_error": "In our tests on 74 crystals, none a known magnet or with a U, 83 quadrupole couplings lay typically 10% from the measured ones, but small ones can be far off, and in four salts with nearly degenerate d orbitals Fe's Mössbauer splittings were mostly 1.6 to 3 times too large."}, "notes": ["The gradients are for atoms at rest. Vzz is the tensor's principal value of largest size. A coupling is the size of eQVzz/h, for the isotope's tabulated quadrupole moment Q (Stone, IAEA, INDC(NDS)-0833, 2021). A site's number counts its element's sites in the structure's order.", "Spin–orbit coupling is left out, which can move the gradients at and beside In. In our tests it moved some heavy elements' by next to nothing, and Bi's in Bi₂Se₃ by over half.", "The gradients are those of the magnetic state, whose order, uneven filling of the orbitals or slight distortion can give a site a gradient or an asymmetry that the structure's symmetry forbids. Where it makes a site's atoms differ, the largest is given. An NQR line leaves out the hyperfine field of that order, which would split it."], "caution": "The crystal's structure or ground state is in some doubt; see the notes after the results.", "structure": {"cell": {"a": 10.656, "b": 4.533, "c": 7.224, "beta": 132.02}, "sites": [["Y", "2a", 0, 0, 0], ["Y", "2a", 0.0109, 0, 0.5123], ["Zn", "2a", 0.3282, 0, 0.0512], ["Zn", "2a", 0.3484, 0, 0.6313], ["In", "2a", 0.6721, 0, 0.4023], ["Al", "2a", 0.6758, 0, 0.9456]], "relaxed_in": "r²SCAN", "starting_structure": "a calculated one from the Open Quantum Materials Database"}, "values": {"sites": {"Y1": {"Vzz_1e21_V_per_m2": 3.75, "asymmetry": 0.8}, "Y2": {"Vzz_1e21_V_per_m2": 5.07, "asymmetry": 0.67}, "Zn1": {"Vzz_1e21_V_per_m2": 4.11, "asymmetry": 0.29, "isotope": "67Zn", "quadrupole_coupling_size_MHz": 12.1, "highest_NQR_line_MHz": 3.58}, "Zn2": {"Vzz_1e21_V_per_m2": 4.2, "asymmetry": 0.11, "isotope": "67Zn", "quadrupole_coupling_size_MHz": 12.4, "highest_NQR_line_MHz": 3.71}, "In": {"Vzz_1e21_V_per_m2": 10.8, "asymmetry": 0.17, "isotope": "115In", "quadrupole_coupling_size_MHz": 201, "highest_NQR_line_MHz": 33.5}, "Al": {"Vzz_1e21_V_per_m2": 2.45, "asymmetry": 0.02, "Vzz_axis": "along c", "isotope": "27Al", "quadrupole_coupling_size_MHz": 8.67, "highest_NQR_line_MHz": 2.6}}}, "ground_state": {"method": "r²SCAN", "program": "dft", "energy_above_hull_meV_per_atom": 30, "magnetic_order": "ferromagnetic", "kind_of_order_is_decided_in_this_method": false}, "notes_on_the_results": {"notes": ["By Löwdin's projections, Al's p orbital along the axis of Vzz holds 0.80 electrons, and the two across it 1.03 each on average. These counts move charge from anions to cations, so they compare only between sites with like neighbours, and to about 0.03 electron. In our tests such counts followed large changes of a gradient, but not always those of about 10%.", "At Y1, Y2, Zn1, Zn2 and In, a coarser mesh of k-points may change the gradient by up to a quarter, or by 0.04 × 10²¹ V/m² where it is small.", "The remaining notes are on the crystal's structure and ground state.", "DFT often gives a metal weak moments that the real one lacks, so this one's may not be real."]}, "run_times": {"this_property": ["r²SCAN single point with electric field gradients, 2 runs (6 atoms, spin-polarised): 74 s (1,440 k-points) and 2.9 min (3,240 k-points) on 16 vCPUs (AMD EPYC).", "r²SCAN single point (6 atoms, 756 k-points, spin-polarised): 54 s on 16 vCPUs (AMD EPYC).", "Together these used 81 vCPU-minutes."]}}